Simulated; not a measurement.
{"series": "On LiF(100), one Li atom takes 1 of an anionic ligand in exchange for the surface's halide", "what_changes": "the ligand", "about": "These values are gathered from the members' own records, and the series may have further members that aren't given here. A pair of members is compared in the methods that have both. The methods disagree on it if two put it in opposite orders, each by more than any stated margin, and it's otherwise too close to tell if one is within that margin. Signs are counted likewise. A percentage is null where the mean size is within the margin. Agreement between methods doesn't show that they're right.", "quantities": [{"quantity": "the energy to take up the last ligand from its acid, in eV", "methods_and_checks": ["A model of a step in thermal atomic layer etching. Materials and reagents are varied systematically, so this pair needn't be a known or workable etch. Each value is the energy of its equation's right side less the left, so a large positive one is a very unfavourable step. What isn't in square brackets is a gas. Each gas is the one written molecule, though some would condense or form dimers, as those of Al and Ga do strongly. Plane-wave PAW DFT, with no zero-point terms. Learned potentials proposed the structures, r²SCAN+rVV10 converged them, and any other method is a single point on those. RPBE has no dispersion term, so can put a state that dispersion binds, as it does a large adsorbed molecule, far too high. This sort missed our check against the temperatures at which chlorosilanes and TiCl₄ begin to etch fluoride powders, which tests only an order. Over 17 cases, the energy of an atom's whole removal from one flat face in r²SCAN+rVV10 put 28 of 38 like pairs (74%) in the measured order, where the mark was 75% and chance gives 50%. Those cases rest on seven slabs, and no other ligand or sort of surface was tested. With two or more ligands on the atom, one search alone can miss a far lower form. "], "members": [{"member": "Br", "note": "[surface] + HBr → [Li with 1 Br] + HF.", "r²SCAN+rVV10": 0.33, "HSE06-D3(BJ)": 0.06, "rev-vdW-DF2": 0.42, "RPBE": 0.48, "ωB97M-V": 0.28}, {"member": "CF₃COO", "note": "[surface] + CF₃COOH → [Li with 1 CF₃COO] + HF.", "r²SCAN+rVV10": 0.26, "HSE06-D3(BJ)": 0.19, "rev-vdW-DF2": 0.34, "RPBE": 0.73, "ωB97M-V": 0.26}, {"member": "CH₃", "note": "[surface] + CH₄ → [Li with 1 CH₃] + HF.", "r²SCAN+rVV10": 3.65, "HSE06-D3(BJ)": 3.46, "rev-vdW-DF2": 3.58, "RPBE": 3.62, "ωB97M-V": 3.57}, {"member": "CH₃COO", "note": "[surface] + CH₃COOH → [Li with 1 CH₃COO] + HF.", "r²SCAN+rVV10": 0.58, "HSE06-D3(BJ)": 0.44, "rev-vdW-DF2": 0.62, "RPBE": 0.95, "ωB97M-V": 0.55}, {"member": "Cl", "note": "[surface] + HCl → [Li with 1 Cl] + HF.", "r²SCAN+rVV10": 0.29, "HSE06-D3(BJ)": 0.1, "rev-vdW-DF2": 0.36, "RPBE": 0.45, "ωB97M-V": 0.25}, {"member": "C₂H₅", "note": "[surface] + C₂H₆ → [Li with 1 C₂H₅] + HF.", "r²SCAN+rVV10": 3.85, "HSE06-D3(BJ)": 3.63, "rev-vdW-DF2": 3.79, "RPBE": 3.96, "ωB97M-V": 3.78}, {"member": "H", "note": "[surface] + H₂ → [Li with 1 H] + HF.", "r²SCAN+rVV10": 2.66, "HSE06-D3(BJ)": 2.43, "rev-vdW-DF2": 2.56, "RPBE": 2.38, "ωB97M-V": 2.52}, {"member": "HCOO", "note": "[surface] + HCOOH → [Li with 1 HCOO] + HF.", "r²SCAN+rVV10": 0.59, "HSE06-D3(BJ)": 0.49, "rev-vdW-DF2": 0.63, "RPBE": 0.85, "ωB97M-V": 0.58}, {"member": "I", "note": "[surface] + HI → [Li with 1 I] + HF.", "r²SCAN+rVV10": 0.48, "HSE06-D3(BJ)": 0.12, "rev-vdW-DF2": 0.57, "RPBE": 0.63, "ωB97M-V": 0.41}, {"member": "Me₂amd", "note": "[surface] + H(Me₂amd) → [Li with 1 Me₂amd] + HF. Me₂amd is N,N'-dimethylacetamidinate.", "r²SCAN+rVV10": 2.19, "HSE06-D3(BJ)": 1.93, "rev-vdW-DF2": 2.12, "RPBE": 2.5, "ωB97M-V": 2.14}, {"member": "NH₂", "note": "[surface] + NH₃ → [Li with 1 NH₂] + HF.", "r²SCAN+rVV10": 2.32, "HSE06-D3(BJ)": 2.17, "rev-vdW-DF2": 2.29, "RPBE": 2.4, "ωB97M-V": 2.26}, {"member": "NMe₂", "note": "[surface] + HNMe₂ → [Li with 1 NMe₂] + HF. NMe₂ is dimethylamide.", "r²SCAN+rVV10": 2.99, "HSE06-D3(BJ)": 2.78, "rev-vdW-DF2": 2.9, "RPBE": 3.16, "ωB97M-V": 2.94}, {"member": "OCH₃", "note": "[surface] + CH₃OH → [Li with 1 OCH₃] + HF.", "r²SCAN+rVV10": 1.02, "HSE06-D3(BJ)": 0.89, "rev-vdW-DF2": 1.02, "RPBE": 1.26, "ωB97M-V": 1.0}, {"member": "OH", "note": "[surface] + H₂O → [Li with 1 OH] + HF.", "r²SCAN+rVV10": 1.01, "HSE06-D3(BJ)": 0.93, "rev-vdW-DF2": 0.99, "RPBE": 1.07, "ωB97M-V": 0.97}, {"member": "OiPr", "note": "[surface] + iPrOH → [Li with 1 OiPr] + HF. OiPr is isopropoxide.", "r²SCAN+rVV10": 1.01, "HSE06-D3(BJ)": 0.8, "rev-vdW-DF2": 1.03, "RPBE": 1.5, "ωB97M-V": 0.98}, {"member": "SCH₃", "note": "[surface] + CH₃SH → [Li with 1 SCH₃] + HF.", "r²SCAN+rVV10": 1.55, "HSE06-D3(BJ)": 1.22, "rev-vdW-DF2": 1.58, "RPBE": 1.77, "ωB97M-V": 1.51}, {"member": "acac", "note": "[surface] + Hacac → [Li with 1 acac] + HF. acac is acetylacetonate.", "r²SCAN+rVV10": 1.04, "HSE06-D3(BJ)": 0.81, "rev-vdW-DF2": 1.05, "RPBE": 1.38, "ωB97M-V": 0.94}, {"member": "acnac", "note": "[surface] + Hacnac → [Li with 1 acnac] + HF. acnac is 4-iminopent-2-en-2-olate.", "r²SCAN+rVV10": 1.45, "HSE06-D3(BJ)": 1.2, "rev-vdW-DF2": 1.45, "RPBE": 1.81, "ωB97M-V": 1.36}, {"member": "dmae", "note": "[surface] + Hdmae → [Li with 1 dmae] + HF. dmae is 2-dimethylaminoethoxide.", "r²SCAN+rVV10": 0.67, "HSE06-D3(BJ)": 0.43, "rev-vdW-DF2": 0.75, "RPBE": 1.43, "ωB97M-V": 0.64}, {"member": "hfac", "note": "[surface] + Hhfac → [Li with 1 hfac] + HF. hfac is hexafluoroacetylacetonate.", "r²SCAN+rVV10": 0.64, "HSE06-D3(BJ)": 0.49, "rev-vdW-DF2": 0.7, "RPBE": 1.11, "ωB97M-V": 0.61}, {"member": "tfac", "note": "[surface] + Htfac → [Li with 1 tfac] + HF. tfac is trifluoroacetylacetonate.", "r²SCAN+rVV10": 0.88, "HSE06-D3(BJ)": 0.66, "rev-vdW-DF2": 0.91, "RPBE": 1.25, "ωB97M-V": 0.8}], "agreement": {"margin": 0.03, "all methods but RPBE": {"on_each_member's_sign": {"agree": 21, "disagree": 0}, "on_each_pair's_order": {"agree": 193, "disagree": 7, "too_close_to_tell": 10}}, "all methods": {"on_each_member's_sign": {"agree": 21, "disagree": 0}, "on_each_pair's_order": {"agree": 183, "disagree": 20, "too_close_to_tell": 7}}, "HSE06-D3(BJ) against r²SCAN+rVV10": {"on_each_member's_sign": {"agree": 21, "disagree": 0}, "on_each_pair's_order": {"agree": 193, "disagree": 4, "too_close_to_tell": 13}, "mean_difference": -0.201, "mean_absolute_difference_as_percent_of_the_mean_size": 14.4, "mean_absolute_difference_in_changes_between_members_as_percent_of_their_mean_size": 7.1}, "rev-vdW-DF2 against r²SCAN+rVV10": {"on_each_member's_sign": {"agree": 21, "disagree": 0}, "on_each_pair's_order": {"agree": 201, "disagree": 0, "too_close_to_tell": 9}, "mean_difference": 0.00952, "mean_absolute_difference_as_percent_of_the_mean_size": 3.7, "mean_absolute_difference_in_changes_between_members_as_percent_of_their_mean_size": 5.8}, "ωB97M-V against r²SCAN+rVV10": {"on_each_member's_sign": {"agree": 21, "disagree": 0}, "on_each_pair's_order": {"agree": 198, "disagree": 0, "too_close_to_tell": 12}, "mean_difference": -0.0529, "mean_absolute_difference_as_percent_of_the_mean_size": 3.8, "mean_absolute_difference_in_changes_between_members_as_percent_of_their_mean_size": 3.0}, "RPBE against r²SCAN+rVV10": {"on_each_member's_sign": {"agree": 21, "disagree": 0}, "on_each_pair's_order": {"agree": 187, "disagree": 11, "too_close_to_tell": 12}, "mean_difference": 0.249, "mean_absolute_difference_as_percent_of_the_mean_size": 19.9, "mean_absolute_difference_in_changes_between_members_as_percent_of_their_mean_size": 20.0}}}, {"quantity": "the energy for the atom to leave with its ligands, in eV", "methods_and_checks": ["A model of a step in thermal atomic layer etching. Materials and reagents are varied systematically, so this pair needn't be a known or workable etch. Each value is the energy of its equation's right side less the left, so a large positive one is a very unfavourable step. What isn't in square brackets is a gas. Each gas is the one written molecule, though some would condense or form dimers, as those of Al and Ga do strongly. Plane-wave PAW DFT, with no zero-point terms. Learned potentials proposed the structures, r²SCAN+rVV10 converged them, and any other method is a single point on those. RPBE has no dispersion term, so can put a state that dispersion binds, as it does a large adsorbed molecule, far too high. This sort missed our check against the temperatures at which chlorosilanes and TiCl₄ begin to etch fluoride powders, which tests only an order. Over 17 cases, the energy of an atom's whole removal from one flat face in r²SCAN+rVV10 put 28 of 38 like pairs (74%) in the measured order, where the mark was 75% and chance gives 50%. Those cases rest on seven slabs, and no other ligand or sort of surface was tested. With two or more ligands on the atom, one search alone can miss a far lower form. "], "members": [{"member": "Br", "note": "[Li with 1 Br] → [vacancy] + LiBr.", "r²SCAN+rVV10": 3.33, "HSE06-D3(BJ)": 3.6, "rev-vdW-DF2": 3.0, "RPBE": 2.34, "ωB97M-V": 3.29}, {"member": "CF₃COO", "note": "[Li with 1 CF₃COO] → [vacancy] + Li(CF₃COO).", "r²SCAN+rVV10": 3.27, "HSE06-D3(BJ)": 3.38, "rev-vdW-DF2": 2.88, "RPBE": 1.96, "ωB97M-V": 3.19}, {"member": "CH₃", "note": "[Li with 1 CH₃] → [vacancy] + Li(CH₃).", "r²SCAN+rVV10": 3.17, "HSE06-D3(BJ)": 3.33, "rev-vdW-DF2": 2.83, "RPBE": 2.21, "ωB97M-V": 3.08}, {"member": "CH₃COO", "note": "[Li with 1 CH₃COO] → [vacancy] + Li(CH₃COO).", "r²SCAN+rVV10": 3.21, "HSE06-D3(BJ)": 3.37, "rev-vdW-DF2": 2.85, "RPBE": 1.99, "ωB97M-V": 3.14}, {"member": "Cl", "note": "[Li with 1 Cl] → [vacancy] + LiCl.", "r²SCAN+rVV10": 3.49, "HSE06-D3(BJ)": 3.71, "rev-vdW-DF2": 3.15, "RPBE": 2.49, "ωB97M-V": 3.44}, {"member": "C₂H₅", "note": "[Li with 1 C₂H₅] → [vacancy] + Li(C₂H₅).", "r²SCAN+rVV10": 3.17, "HSE06-D3(BJ)": 3.35, "rev-vdW-DF2": 2.8, "RPBE": 2.04, "ωB97M-V": 3.06}, {"member": "H", "note": "[Li with 1 H] → [vacancy] + LiH.", "r²SCAN+rVV10": 3.63, "HSE06-D3(BJ)": 3.8, "rev-vdW-DF2": 3.36, "RPBE": 2.95, "ωB97M-V": 3.57}, {"member": "HCOO", "note": "[Li with 1 HCOO] → [vacancy] + Li(HCOO).", "r²SCAN+rVV10": 3.15, "HSE06-D3(BJ)": 3.27, "rev-vdW-DF2": 2.8, "RPBE": 2.05, "ωB97M-V": 3.07}, {"member": "I", "note": "[Li with 1 I] → [vacancy] + LiI.", "r²SCAN+rVV10": 3.16, "HSE06-D3(BJ)": 3.52, "rev-vdW-DF2": 2.86, "RPBE": 2.2, "ωB97M-V": 3.14}, {"member": "Me₂amd", "note": "[Li with 1 Me₂amd] → [vacancy] + Li(Me₂amd).", "r²SCAN+rVV10": 2.4, "HSE06-D3(BJ)": 2.68, "rev-vdW-DF2": 2.14, "RPBE": 1.21, "ωB97M-V": 2.38}, {"member": "NH₂", "note": "[Li with 1 NH₂] → [vacancy] + Li(NH₂).", "r²SCAN+rVV10": 3.51, "HSE06-D3(BJ)": 3.67, "rev-vdW-DF2": 3.13, "RPBE": 2.48, "ωB97M-V": 3.43}, {"member": "NMe₂", "note": "[Li with 1 NMe₂] → [vacancy] + Li(NMe₂).", "r²SCAN+rVV10": 2.9, "HSE06-D3(BJ)": 3.11, "rev-vdW-DF2": 2.56, "RPBE": 1.77, "ωB97M-V": 2.86}, {"member": "OCH₃", "note": "[Li with 1 OCH₃] → [vacancy] + Li(OCH₃).", "r²SCAN+rVV10": 3.89, "HSE06-D3(BJ)": 4.04, "rev-vdW-DF2": 3.47, "RPBE": 2.71, "ωB97M-V": 3.8}, {"member": "OH", "note": "[Li with 1 OH] → [vacancy] + Li(OH).", "r²SCAN+rVV10": 3.94, "HSE06-D3(BJ)": 4.06, "rev-vdW-DF2": 3.54, "RPBE": 2.95, "ωB97M-V": 3.85}, {"member": "OiPr", "note": "[Li with 1 OiPr] → [vacancy] + Li(OiPr).", "r²SCAN+rVV10": 3.88, "HSE06-D3(BJ)": 4.11, "rev-vdW-DF2": 3.44, "RPBE": 2.47, "ωB97M-V": 3.81}, {"member": "SCH₃", "note": "[Li with 1 SCH₃] → [vacancy] + Li(SCH₃).", "r²SCAN+rVV10": 3.42, "HSE06-D3(BJ)": 3.73, "rev-vdW-DF2": 3.07, "RPBE": 2.28, "ωB97M-V": 3.36}, {"member": "acac", "note": "[Li with 1 acac] → [vacancy] + Li(acac).", "r²SCAN+rVV10": 2.43, "HSE06-D3(BJ)": 2.65, "rev-vdW-DF2": 2.11, "RPBE": 1.21, "ωB97M-V": 2.38}, {"member": "acnac", "note": "[Li with 1 acnac] → [vacancy] + Li(acnac).", "r²SCAN+rVV10": 2.42, "HSE06-D3(BJ)": 2.66, "rev-vdW-DF2": 2.11, "RPBE": 1.18, "ωB97M-V": 2.39}, {"member": "dmae", "note": "[Li with 1 dmae] → [vacancy] + Li(dmae).", "r²SCAN+rVV10": 3.84, "HSE06-D3(BJ)": 4.1, "rev-vdW-DF2": 3.41, "RPBE": 2.21, "ωB97M-V": 3.79}, {"member": "hfac", "note": "[Li with 1 hfac] → [vacancy] + Li(hfac).", "r²SCAN+rVV10": 2.43, "HSE06-D3(BJ)": 2.6, "rev-vdW-DF2": 2.08, "RPBE": 1.11, "ωB97M-V": 2.35}, {"member": "tfac", "note": "[Li with 1 tfac] → [vacancy] + Li(tfac).", "r²SCAN+rVV10": 2.43, "HSE06-D3(BJ)": 2.65, "rev-vdW-DF2": 2.1, "RPBE": 1.19, "ωB97M-V": 2.35}], "agreement": {"margin": 0.03, "all methods but RPBE": {"on_each_member's_sign": {"agree": 21, "disagree": 0}, "on_each_pair's_order": {"agree": 179, "disagree": 6, "too_close_to_tell": 25}}, "all methods": {"on_each_member's_sign": {"agree": 21, "disagree": 0}, "on_each_pair's_order": {"agree": 163, "disagree": 21, "too_close_to_tell": 26}}, "HSE06-D3(BJ) against r²SCAN+rVV10": {"on_each_member's_sign": {"agree": 21, "disagree": 0}, "on_each_pair's_order": {"agree": 180, "disagree": 6, "too_close_to_tell": 24}, "mean_difference": 0.206, "mean_absolute_difference_as_percent_of_the_mean_size": 6.4, "mean_absolute_difference_in_changes_between_members_as_percent_of_their_mean_size": 12.6}, "rev-vdW-DF2 against r²SCAN+rVV10": {"on_each_member's_sign": {"agree": 21, "disagree": 0}, "on_each_pair's_order": {"agree": 187, "disagree": 0, "too_close_to_tell": 23}, "mean_difference": -0.351, "mean_absolute_difference_as_percent_of_the_mean_size": 11.0, "mean_absolute_difference_in_changes_between_members_as_percent_of_their_mean_size": 9.1}, "ωB97M-V against r²SCAN+rVV10": {"on_each_member's_sign": {"agree": 21, "disagree": 0}, "on_each_pair's_order": {"agree": 189, "disagree": 0, "too_close_to_tell": 21}, "mean_difference": -0.0638, "mean_absolute_difference_as_percent_of_the_mean_size": 2.0, "mean_absolute_difference_in_changes_between_members_as_percent_of_their_mean_size": 4.8}, "RPBE against r²SCAN+rVV10": {"on_each_member's_sign": {"agree": 21, "disagree": 0}, "on_each_pair's_order": {"agree": 170, "disagree": 16, "too_close_to_tell": 24}, "mean_difference": -1.15, "mean_absolute_difference_as_percent_of_the_mean_size": 35.9, "mean_absolute_difference_in_changes_between_members_as_percent_of_their_mean_size": 36.0}}}, {"quantity": "the energy of the whole removal from this site, in eV", "methods_and_checks": ["A model of a step in thermal atomic layer etching. Materials and reagents are varied systematically, so this pair needn't be a known or workable etch. Each value is the energy of its equation's right side less the left, so a large positive one is a very unfavourable step. What isn't in square brackets is a gas. Each gas is the one written molecule, though some would condense or form dimers, as those of Al and Ga do strongly. Plane-wave PAW DFT, with no zero-point terms. Learned potentials proposed the structures, r²SCAN+rVV10 converged them, and any other method is a single point on those. RPBE has no dispersion term, so can put a state that dispersion binds, as it does a large adsorbed molecule, far too high. This sort missed our check against the temperatures at which chlorosilanes and TiCl₄ begin to etch fluoride powders, which tests only an order. Over 17 cases, the energy of an atom's whole removal from one flat face in r²SCAN+rVV10 put 28 of 38 like pairs (74%) in the measured order, where the mark was 75% and chance gives 50%. Those cases rest on seven slabs, and no other ligand or sort of surface was tested. With two or more ligands on the atom, one search alone can miss a far lower form. "], "members": [{"member": "Br", "note": "[surface] + HBr → [vacancy] + LiBr + HF.", "r²SCAN+rVV10": 3.66, "HSE06-D3(BJ)": 3.67, "rev-vdW-DF2": 3.41, "RPBE": 2.83, "ωB97M-V": 3.56}, {"member": "CF₃COO", "note": "[surface] + CF₃COOH → [vacancy] + Li(CF₃COO) + HF.", "r²SCAN+rVV10": 3.53, "HSE06-D3(BJ)": 3.57, "rev-vdW-DF2": 3.22, "RPBE": 2.69, "ωB97M-V": 3.45}, {"member": "CH₃", "note": "[surface] + CH₄ → [vacancy] + Li(CH₃) + HF.", "r²SCAN+rVV10": 6.83, "HSE06-D3(BJ)": 6.79, "rev-vdW-DF2": 6.42, "RPBE": 5.82, "ωB97M-V": 6.65}, {"member": "CH₃COO", "note": "[surface] + CH₃COOH → [vacancy] + Li(CH₃COO) + HF.", "r²SCAN+rVV10": 3.79, "HSE06-D3(BJ)": 3.81, "rev-vdW-DF2": 3.47, "RPBE": 2.94, "ωB97M-V": 3.69}, {"member": "Cl", "note": "[surface] + HCl → [vacancy] + LiCl + HF.", "r²SCAN+rVV10": 3.79, "HSE06-D3(BJ)": 3.81, "rev-vdW-DF2": 3.51, "RPBE": 2.94, "ωB97M-V": 3.69}, {"member": "C₂H₅", "note": "[surface] + C₂H₆ → [vacancy] + Li(C₂H₅) + HF.", "r²SCAN+rVV10": 7.02, "HSE06-D3(BJ)": 6.98, "rev-vdW-DF2": 6.59, "RPBE": 6.0, "ωB97M-V": 6.84}, {"member": "H", "note": "[surface] + H₂ → [vacancy] + LiH + HF.", "r²SCAN+rVV10": 6.3, "HSE06-D3(BJ)": 6.24, "rev-vdW-DF2": 5.92, "RPBE": 5.33, "ωB97M-V": 6.09}, {"member": "HCOO", "note": "[surface] + HCOOH → [vacancy] + Li(HCOO) + HF.", "r²SCAN+rVV10": 3.74, "HSE06-D3(BJ)": 3.77, "rev-vdW-DF2": 3.43, "RPBE": 2.89, "ωB97M-V": 3.65}, {"member": "I", "note": "[surface] + HI → [vacancy] + LiI + HF.", "r²SCAN+rVV10": 3.64, "HSE06-D3(BJ)": 3.64, "rev-vdW-DF2": 3.43, "RPBE": 2.83, "ωB97M-V": 3.56}, {"member": "Me₂amd", "note": "[surface] + H(Me₂amd) → [vacancy] + Li(Me₂amd) + HF.", "r²SCAN+rVV10": 4.6, "HSE06-D3(BJ)": 4.61, "rev-vdW-DF2": 4.26, "RPBE": 3.72, "ωB97M-V": 4.53}, {"member": "NH₂", "note": "[surface] + NH₃ → [vacancy] + Li(NH₂) + HF.", "r²SCAN+rVV10": 5.83, "HSE06-D3(BJ)": 5.84, "rev-vdW-DF2": 5.42, "RPBE": 4.87, "ωB97M-V": 5.69}, {"member": "NMe₂", "note": "[surface] + HNMe₂ → [vacancy] + Li(NMe₂) + HF.", "r²SCAN+rVV10": 5.89, "HSE06-D3(BJ)": 5.89, "rev-vdW-DF2": 5.46, "RPBE": 4.93, "ωB97M-V": 5.8}, {"member": "OCH₃", "note": "[surface] + CH₃OH → [vacancy] + Li(OCH₃) + HF.", "r²SCAN+rVV10": 4.9, "HSE06-D3(BJ)": 4.93, "rev-vdW-DF2": 4.49, "RPBE": 3.97, "ωB97M-V": 4.8}, {"member": "OH", "note": "[surface] + H₂O → [vacancy] + Li(OH) + HF.", "r²SCAN+rVV10": 4.95, "HSE06-D3(BJ)": 4.98, "rev-vdW-DF2": 4.54, "RPBE": 4.01, "ωB97M-V": 4.82}, {"member": "OiPr", "note": "[surface] + iPrOH → [vacancy] + Li(OiPr) + HF.", "r²SCAN+rVV10": 4.89, "HSE06-D3(BJ)": 4.91, "rev-vdW-DF2": 4.48, "RPBE": 3.97, "ωB97M-V": 4.79}, {"member": "SCH₃", "note": "[surface] + CH₃SH → [vacancy] + Li(SCH₃) + HF.", "r²SCAN+rVV10": 4.97, "HSE06-D3(BJ)": 4.95, "rev-vdW-DF2": 4.65, "RPBE": 4.05, "ωB97M-V": 4.87}, {"member": "acac", "note": "[surface] + Hacac → [vacancy] + Li(acac) + HF.", "r²SCAN+rVV10": 3.47, "HSE06-D3(BJ)": 3.46, "rev-vdW-DF2": 3.17, "RPBE": 2.59, "ωB97M-V": 3.32}, {"member": "acnac", "note": "[surface] + Hacnac → [vacancy] + Li(acnac) + HF.", "r²SCAN+rVV10": 3.88, "HSE06-D3(BJ)": 3.87, "rev-vdW-DF2": 3.56, "RPBE": 2.99, "ωB97M-V": 3.75}, {"member": "dmae", "note": "[surface] + Hdmae → [vacancy] + Li(dmae) + HF.", "r²SCAN+rVV10": 4.52, "HSE06-D3(BJ)": 4.53, "rev-vdW-DF2": 4.16, "RPBE": 3.64, "ωB97M-V": 4.43}, {"member": "hfac", "note": "[surface] + Hhfac → [vacancy] + Li(hfac) + HF.", "r²SCAN+rVV10": 3.07, "HSE06-D3(BJ)": 3.09, "rev-vdW-DF2": 2.78, "RPBE": 2.22, "ωB97M-V": 2.96}, {"member": "tfac", "note": "[surface] + Htfac → [vacancy] + Li(tfac) + HF.", "r²SCAN+rVV10": 3.31, "HSE06-D3(BJ)": 3.3, "rev-vdW-DF2": 3.01, "RPBE": 2.45, "ωB97M-V": 3.16}], "agreement": {"margin": 0.03, "all methods but RPBE": {"on_each_member's_sign": {"agree": 21, "disagree": 0}, "on_each_pair's_order": {"agree": 201, "disagree": 0, "too_close_to_tell": 9}}, "all methods": {"on_each_member's_sign": {"agree": 21, "disagree": 0}, "on_each_pair's_order": {"agree": 201, "disagree": 0, "too_close_to_tell": 9}}, "HSE06-D3(BJ) against r²SCAN+rVV10": {"on_each_member's_sign": {"agree": 21, "disagree": 0}, "on_each_pair's_order": {"agree": 205, "disagree": 0, "too_close_to_tell": 5}, "mean_difference": 0.00286, "mean_absolute_difference_as_percent_of_the_mean_size": 0.5, "mean_absolute_difference_in_changes_between_members_as_percent_of_their_mean_size": 2.2}, "rev-vdW-DF2 against r²SCAN+rVV10": {"on_each_member's_sign": {"agree": 21, "disagree": 0}, "on_each_pair's_order": {"agree": 204, "disagree": 0, "too_close_to_tell": 6}, "mean_difference": -0.343, "mean_absolute_difference_as_percent_of_the_mean_size": 7.5, "mean_absolute_difference_in_changes_between_members_as_percent_of_their_mean_size": 5.4}, "ωB97M-V against r²SCAN+rVV10": {"on_each_member's_sign": {"agree": 21, "disagree": 0}, "on_each_pair's_order": {"agree": 204, "disagree": 0, "too_close_to_tell": 6}, "mean_difference": -0.118, "mean_absolute_difference_as_percent_of_the_mean_size": 2.6, "mean_absolute_difference_in_changes_between_members_as_percent_of_their_mean_size": 3.1}, "RPBE against r²SCAN+rVV10": {"on_each_member's_sign": {"agree": 21, "disagree": 0}, "on_each_pair's_order": {"agree": 206, "disagree": 0, "too_close_to_tell": 4}, "mean_difference": -0.9, "mean_absolute_difference_as_percent_of_the_mean_size": 19.6, "mean_absolute_difference_in_changes_between_members_as_percent_of_their_mean_size": 5.1}}}, {"quantity": "the energy of the whole removal from the bulk crystal, in eV", "methods_and_checks": ["A model of a step in thermal atomic layer etching. Materials and reagents are varied systematically, so this pair needn't be a known or workable etch. Each value is the energy of its equation's right side less the left, so a large positive one is a very unfavourable step. What isn't in square brackets is a gas. Each gas is the one written molecule, though some would condense or form dimers, as those of Al and Ga do strongly. Plane-wave PAW DFT, with no zero-point terms. Learned potentials proposed the structures, r²SCAN+rVV10 converged them, and any other method is a single point on those. RPBE has no dispersion term, so can put a state that dispersion binds, as it does a large adsorbed molecule, far too high. This sort missed our check against the temperatures at which chlorosilanes and TiCl₄ begin to etch fluoride powders, which tests only an order. Over 17 cases, the energy of an atom's whole removal from one flat face in r²SCAN+rVV10 put 28 of 38 like pairs (74%) in the measured order, where the mark was 75% and chance gives 50%. Those cases rest on seven slabs, and no other ligand or sort of surface was tested. With two or more ligands on the atom, one search alone can miss a far lower form. "], "members": [{"member": "Br", "note": "[Li's share of the crystal] + HBr → LiBr + HF.", "r²SCAN+rVV10": 2.5, "HSE06-D3(BJ)": 2.57, "rev-vdW-DF2": 2.35, "RPBE": 1.91, "ωB97M-V": 2.43}, {"member": "CF₃COO", "note": "[Li's share of the crystal] + CF₃COOH → Li(CF₃COO) + HF.", "r²SCAN+rVV10": 2.37, "HSE06-D3(BJ)": 2.46, "rev-vdW-DF2": 2.16, "RPBE": 1.77, "ωB97M-V": 2.31}, {"member": "CH₃", "note": "[Li's share of the crystal] + CH₄ → Li(CH₃) + HF.", "r²SCAN+rVV10": 5.67, "HSE06-D3(BJ)": 5.69, "rev-vdW-DF2": 5.36, "RPBE": 4.91, "ωB97M-V": 5.51}, {"member": "CH₃COO", "note": "[Li's share of the crystal] + CH₃COOH → Li(CH₃COO) + HF.", "r²SCAN+rVV10": 2.63, "HSE06-D3(BJ)": 2.71, "rev-vdW-DF2": 2.41, "RPBE": 2.03, "ωB97M-V": 2.56}, {"member": "Cl", "note": "[Li's share of the crystal] + HCl → LiCl + HF.", "r²SCAN+rVV10": 2.63, "HSE06-D3(BJ)": 2.7, "rev-vdW-DF2": 2.45, "RPBE": 2.03, "ωB97M-V": 2.55}, {"member": "C₂H₅", "note": "[Li's share of the crystal] + C₂H₆ → Li(C₂H₅) + HF.", "r²SCAN+rVV10": 5.86, "HSE06-D3(BJ)": 5.88, "rev-vdW-DF2": 5.53, "RPBE": 5.08, "ωB97M-V": 5.71}, {"member": "H", "note": "[Li's share of the crystal] + H₂ → LiH + HF.", "r²SCAN+rVV10": 5.14, "HSE06-D3(BJ)": 5.14, "rev-vdW-DF2": 4.86, "RPBE": 4.41, "ωB97M-V": 4.95}, {"member": "HCOO", "note": "[Li's share of the crystal] + HCOOH → Li(HCOO) + HF.", "r²SCAN+rVV10": 2.58, "HSE06-D3(BJ)": 2.67, "rev-vdW-DF2": 2.37, "RPBE": 1.98, "ωB97M-V": 2.51}, {"member": "I", "note": "[Li's share of the crystal] + HI → LiI + HF.", "r²SCAN+rVV10": 2.48, "HSE06-D3(BJ)": 2.54, "rev-vdW-DF2": 2.37, "RPBE": 1.91, "ωB97M-V": 2.42}, {"member": "Me₂amd", "note": "[Li's share of the crystal] + H(Me₂amd) → Li(Me₂amd) + HF.", "r²SCAN+rVV10": 3.44, "HSE06-D3(BJ)": 3.5, "rev-vdW-DF2": 3.2, "RPBE": 2.8, "ωB97M-V": 3.39}, {"member": "NH₂", "note": "[Li's share of the crystal] + NH₃ → Li(NH₂) + HF.", "r²SCAN+rVV10": 4.67, "HSE06-D3(BJ)": 4.74, "rev-vdW-DF2": 4.36, "RPBE": 3.96, "ωB97M-V": 4.55}, {"member": "NMe₂", "note": "[Li's share of the crystal] + HNMe₂ → Li(NMe₂) + HF.", "r²SCAN+rVV10": 4.73, "HSE06-D3(BJ)": 4.79, "rev-vdW-DF2": 4.4, "RPBE": 4.01, "ωB97M-V": 4.66}, {"member": "OCH₃", "note": "[Li's share of the crystal] + CH₃OH → Li(OCH₃) + HF.", "r²SCAN+rVV10": 3.74, "HSE06-D3(BJ)": 3.82, "rev-vdW-DF2": 3.43, "RPBE": 3.06, "ωB97M-V": 3.66}, {"member": "OH", "note": "[Li's share of the crystal] + H₂O → Li(OH) + HF.", "r²SCAN+rVV10": 3.79, "HSE06-D3(BJ)": 3.88, "rev-vdW-DF2": 3.48, "RPBE": 3.1, "ωB97M-V": 3.69}, {"member": "OiPr", "note": "[Li's share of the crystal] + iPrOH → Li(OiPr) + HF.", "r²SCAN+rVV10": 3.73, "HSE06-D3(BJ)": 3.81, "rev-vdW-DF2": 3.42, "RPBE": 3.05, "ωB97M-V": 3.65}, {"member": "SCH₃", "note": "[Li's share of the crystal] + CH₃SH → Li(SCH₃) + HF.", "r²SCAN+rVV10": 3.81, "HSE06-D3(BJ)": 3.85, "rev-vdW-DF2": 3.59, "RPBE": 3.14, "ωB97M-V": 3.73}, {"member": "acac", "note": "[Li's share of the crystal] + Hacac → Li(acac) + HF.", "r²SCAN+rVV10": 2.31, "HSE06-D3(BJ)": 2.36, "rev-vdW-DF2": 2.11, "RPBE": 1.68, "ωB97M-V": 2.18}, {"member": "acnac", "note": "[Li's share of the crystal] + Hacnac → Li(acnac) + HF.", "r²SCAN+rVV10": 2.71, "HSE06-D3(BJ)": 2.77, "rev-vdW-DF2": 2.5, "RPBE": 2.07, "ωB97M-V": 2.61}, {"member": "dmae", "note": "[Li's share of the crystal] + Hdmae → Li(dmae) + HF.", "r²SCAN+rVV10": 3.35, "HSE06-D3(BJ)": 3.43, "rev-vdW-DF2": 3.1, "RPBE": 2.73, "ωB97M-V": 3.29}, {"member": "hfac", "note": "[Li's share of the crystal] + Hhfac → Li(hfac) + HF.", "r²SCAN+rVV10": 1.91, "HSE06-D3(BJ)": 1.99, "rev-vdW-DF2": 1.72, "RPBE": 1.31, "ωB97M-V": 1.82}, {"member": "tfac", "note": "[Li's share of the crystal] + Htfac → Li(tfac) + HF.", "r²SCAN+rVV10": 2.15, "HSE06-D3(BJ)": 2.2, "rev-vdW-DF2": 1.95, "RPBE": 1.53, "ωB97M-V": 2.02}], "agreement": {"margin": 0.03, "all methods but RPBE": {"on_each_member's_sign": {"agree": 21, "disagree": 0}, "on_each_pair's_order": {"agree": 201, "disagree": 0, "too_close_to_tell": 9}}, "all methods": {"on_each_member's_sign": {"agree": 21, "disagree": 0}, "on_each_pair's_order": {"agree": 201, "disagree": 0, "too_close_to_tell": 9}}, "HSE06-D3(BJ) against r²SCAN+rVV10": {"on_each_member's_sign": {"agree": 21, "disagree": 0}, "on_each_pair's_order": {"agree": 204, "disagree": 0, "too_close_to_tell": 6}, "mean_difference": 0.0619, "mean_absolute_difference_as_percent_of_the_mean_size": 1.8, "mean_absolute_difference_in_changes_between_members_as_percent_of_their_mean_size": 2.0}, "rev-vdW-DF2 against r²SCAN+rVV10": {"on_each_member's_sign": {"agree": 21, "disagree": 0}, "on_each_pair's_order": {"agree": 204, "disagree": 0, "too_close_to_tell": 6}, "mean_difference": -0.242, "mean_absolute_difference_as_percent_of_the_mean_size": 7.0, "mean_absolute_difference_in_changes_between_members_as_percent_of_their_mean_size": 5.4}, "ωB97M-V against r²SCAN+rVV10": {"on_each_member's_sign": {"agree": 21, "disagree": 0}, "on_each_pair's_order": {"agree": 205, "disagree": 0, "too_close_to_tell": 5}, "mean_difference": -0.0952, "mean_absolute_difference_as_percent_of_the_mean_size": 2.8, "mean_absolute_difference_in_changes_between_members_as_percent_of_their_mean_size": 3.1}, "RPBE against r²SCAN+rVV10": {"on_each_member's_sign": {"agree": 21, "disagree": 0}, "on_each_pair's_order": {"agree": 206, "disagree": 0, "too_close_to_tell": 4}, "mean_difference": -0.654, "mean_absolute_difference_as_percent_of_the_mean_size": 19.0, "mean_absolute_difference_in_changes_between_members_as_percent_of_their_mean_size": 5.1}}}]}